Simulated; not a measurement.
{"formula": "La8Zn2Al", "space_group": "C2/m", "property": "orbital make-up of the electronic states", "method": {"name": "r²SCAN, with Löwdin's projections of the states", "program": "our DFT code", "known_error": "In our tests on 61 crystals, our DFT code and VASP agreed within 0.05 eV on a centre and 1 point on a share nine times in ten, but another choice of orbitals often changes a share by 10 to 60% of itself, and typically moves a centre by 0.1 eV, or by 0.3 for an early metal's d and 0.7 for a metal's p."}, "notes": ["Our DFT code projects the states on free atoms' orbitals, made orthogonal by Löwdin's method, and our own script averages over energy, so counts and shares are approximate.", "A shell's centre is the mean energy of the middle 80% of its filled states, over all its element's atoms, and its marks are the means around their 10% and 90% points. Its count includes its share of the bonds, so a formally empty shell has one too.", "In our tests against measurement (in arXiv:1505.05245 and arXiv:2007.11150), r²SCAN put the d states of Zn and Cd 1.6 to 3.2 eV too high.", "Energies are from the Fermi level, and states are counted down to −12 eV, or −17 for La 5d, Zn 3d and Al 3p. A shell may have gaps between its marks, so its centre is a mean and needn't be a level. Weight in a distant band can pull a mark far out, and the centre too.", "Densities of states are of both spins, and are converged to about 5%, except beside narrow peaks and in dips. Those at the Fermi level are averaged over about 0.1 eV, so beside a steep edge they take in its tail.", "The rest of the states lies in shells that aren't named, such as most elements' outer s, or in no orbital, as between the atoms. Most metals' empty p shells aren't projected on, so their neighbours' counts and shares take in part of that weight.", "The d shell of La is wide enough to take in part of the neighbours' states, so its weight in the filled states and at the Fermi level can be too high.", "The f shell of La is empty in the free atom, so its count is mixed in from other states, and its weight in the filled states and at the Fermi level depends much on the projection."], "structure": {"cell": {"a": 18.705, "b": 5.121, "c": 7.799, "beta": 113.5}, "sites": [["La", "4i", 0.086, 0, 0.4612], ["La", "4i", 0.1745, 0, 0.9848], ["La", "4i", 0.3089, 0, 0.6934], ["La", "4i", 0.4751, 0, 0.2326], ["Zn", "4i", 0.3246, 0, 0.3178], ["Al", "2a", 0, 0, 0]], "relaxed_in": "r²SCAN", "starting_structure": "a calculated one from the Alexandria database"}, "values": {"filled_shells": {"La 5d": {"electrons_per_atom": 2.4, "centre_eV": -1.16, "lower_mark_eV": -3.3, "upper_mark_eV": -0.3}, "La 4f": {"electrons_per_atom": 0.1, "centre_eV": -0.77, "lower_mark_eV": -2.5, "upper_mark_eV": -0.1}, "Zn 3d": {"electrons_per_atom": 9.9, "centre_eV": -7.17, "lower_mark_eV": -7.2, "upper_mark_eV": -7.1}, "Al 3p": {"electrons_per_atom": 2.0, "centre_eV": -1.4, "lower_mark_eV": -2.1, "upper_mark_eV": -0.5}}, "states_at_the_fermi_level_per_eV_per_atom": 0.95, "mean_states_per_eV_per_atom_in_ranges_from_the_fermi_level": {"−1.5 to 0 eV": 1.08, "−0.3 to 0 eV": 0.87, "0 to 0.3 eV": 1.06, "0 to 1.5 eV": 1.49}, "shares_at_the_fermi_level_percent": {"La 5d": 75, "La 4f": 9, "Al 3p": 3, "the rest": 13}, "states_at_the_fermi_level_per_eV_per_atom_of_its_element": {"La 5d": 0.98, "La 4f": 0.11, "Zn 3d": 0.015, "Al 3p": 0.31}}, "ground_state": {"method": "r²SCAN", "program": "our DFT code", "energy_above_hull_meV_per_atom": 31, "magnetic_order": "none"}, "notes_on_the_results": {"notes": ["Within 1.5 eV of the Fermi level the density of states, per eV and atom and averaged over about 0.1 eV, is highest (2.38) at the upper end of that range. Within 1.5 eV of the Fermi level it is lowest (0.84) at −0.15 eV."]}, "run_times": {"this_property": ["Our DFT code, r²SCAN single point with density of states (11 atoms, 245 k-points, 1,764-point k-mesh for the density of states): 1.9 min on 16 vCPUs (AMD EPYC)."]}}